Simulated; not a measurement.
{"series": "Core levels of the products of the adsorption of H2S and the thiols, RSH, on Mo(110), with half a layer of O in threefold hollows (2×1)", "what_changes": "the group R", "about": "These values are gathered from the members' own records, and the series may have further members that aren't given here. A pair of members is compared in the methods that have both. The methods disagree on it if two put it in opposite orders, each by more than any stated margin, and it's otherwise too close to tell if one is within that margin. Signs are counted likewise. A percentage is null where the mean size is within the margin. Agreement between methods doesn't show that they're right.", "quantities": [{"quantity": "S 2p3/2 binding energy from the Fermi level, in eV", "methods_and_checks": ["Plane-wave PAW DFT in VASP 6.6.1, as the difference of total energies with and without a core hole, corrected on a surface for the hole's periodic images. Each functional takes the same structure, which r²SCAN+rVV10 in our DFT code relaxed, mostly from a learned potential's proposal. Each element's binding energies are tied to one measured line, so the functionals' agreement on their size shows little, and it's their changes between members that test them. The runs have a frozen core, and on our test molecules r²SCAN's 2p shifts of Al, Si, P and S were on average 6 to 7% larger than all-electron PySCF's, by up to 0.6 eV, and some metals' were off by as large a share or more. A small shift whose initial- and final-state parts nearly cancel can be off by a larger one. A member with unlike atoms of an element gives the sort that its note names. Unless the quantity names an element, that atom can be of another element from one member to the next, as the one that binds comes first. Outside metals each face has its own zero, its vacuum level, so a change of binding energy between faces includes that of their potentials, and spectra wouldn't show it as it stands. Members can differ in their site and coverage, and their own records have the known errors."], "members": [{"member": "H2S", "note": "2p3/2 of S in SH, bonded to H, and to 3 Mo of the surface", "r²SCAN": 162.1, "RPBE": 162.17, "PBEsol": 162.22}, {"member": "MeSH", "note": "2p3/2 of S in CH3S, bonded to C, and to 3 Mo of the surface; its sort is unchecked against measurements", "r²SCAN": 162.29, "RPBE": 162.37, "PBEsol": 162.45}, {"member": "EtSH", "note": "2p3/2 of S in C2H5S, bonded to C, and to 3 Mo of the surface; its sort is unchecked against measurements", "r²SCAN": 162.22, "RPBE": 162.31, "PBEsol": 162.39}, {"member": "BuSH", "note": "2p3/2 of S in C4H9S, bonded to C, and to 3 Mo of the surface; its sort is unchecked against measurements", "r²SCAN": 162.26, "RPBE": 162.34, "PBEsol": 162.43}, {"member": "HexSH", "note": "2p3/2 of S in C6H13S, bonded to C, and to 3 Mo of the surface; its sort is unchecked against measurements", "r²SCAN": 162.23, "RPBE": 162.31, "PBEsol": 162.41}], "agreement": {"margin": 0.1, "all methods": {"on_each_member's_sign": {"agree": 5, "disagree": 0}, "on_each_pair's_order": {"agree": 4, "disagree": 0, "too_close_to_tell": 6}}, "RPBE against r²SCAN": {"on_each_member's_sign": {"agree": 5, "disagree": 0}, "on_each_pair's_order": {"agree": 4, "disagree": 0, "too_close_to_tell": 6}, "mean_difference": 0.08, "mean_absolute_difference_as_percent_of_the_mean_size": 0.0, "mean_absolute_difference_in_changes_between_members_as_percent_of_their_mean_size": null}, "PBEsol against r²SCAN": {"on_each_member's_sign": {"agree": 5, "disagree": 0}, "on_each_pair's_order": {"agree": 4, "disagree": 0, "too_close_to_tell": 6}, "mean_difference": 0.16, "mean_absolute_difference_as_percent_of_the_mean_size": 0.1, "mean_absolute_difference_in_changes_between_members_as_percent_of_their_mean_size": null}}}, {"quantity": "shift of the named atom's line from the free molecule's, in eV", "methods_and_checks": ["Plane-wave PAW DFT in VASP 6.6.1, as the difference of total energies with and without a core hole, corrected on a surface for the hole's periodic images. Each functional takes the same structure, which r²SCAN+rVV10 in our DFT code relaxed, mostly from a learned potential's proposal. Each element's binding energies are tied to one measured line, so the functionals' agreement on their size shows little, and it's their changes between members that test them. The runs have a frozen core, and on our test molecules r²SCAN's 2p shifts of Al, Si, P and S were on average 6 to 7% larger than all-electron PySCF's, by up to 0.6 eV, and some metals' were off by as large a share or more. A small shift whose initial- and final-state parts nearly cancel can be off by a larger one. A member with unlike atoms of an element gives the sort that its note names. Unless the quantity names an element, that atom can be of another element from one member to the next, as the one that binds comes first. Outside metals each face has its own zero, its vacuum level, so a change of binding energy between faces includes that of their potentials, and spectra wouldn't show it as it stands. Members can differ in their site and coverage, and their own records have the known errors."], "members": [{"member": "H2S", "note": "2p3/2 of S in SH, bonded to H, and to 3 Mo of the surface; counted from free H2S's S bonded to 2 H", "r²SCAN": -3.01, "RPBE": -3.13, "PBEsol": -2.83}, {"member": "MeSH", "note": "2p3/2 of S in CH3S, bonded to C, and to 3 Mo of the surface; counted from free MeSH's S bonded to H and C; its sort is unchecked against measurements", "r²SCAN": -2.07, "RPBE": -2.18, "PBEsol": -1.9}, {"member": "EtSH", "note": "2p3/2 of S in C2H5S, bonded to C, and to 3 Mo of the surface; counted from free EtSH's S bonded to H and C; its sort is unchecked against measurements", "r²SCAN": -1.86, "RPBE": -1.95, "PBEsol": -1.67}, {"member": "BuSH", "note": "2p3/2 of S in C4H9S, bonded to C, and to 3 Mo of the surface; counted from free BuSH's S bonded to H and C; its sort is unchecked against measurements", "r²SCAN": -1.69, "RPBE": -1.77, "PBEsol": -1.5}], "agreement": {"margin": 0.1, "all methods": {"on_each_member's_sign": {"agree": 4, "disagree": 0}, "on_each_pair's_order": {"agree": 6, "disagree": 0}}, "RPBE against r²SCAN": {"on_each_member's_sign": {"agree": 4, "disagree": 0}, "on_each_pair's_order": {"agree": 6, "disagree": 0}, "mean_difference": -0.1, "mean_absolute_difference_as_percent_of_the_mean_size": 4.6, "mean_absolute_difference_in_changes_between_members_as_percent_of_their_mean_size": 3.4}, "PBEsol against r²SCAN": {"on_each_member's_sign": {"agree": 4, "disagree": 0}, "on_each_pair's_order": {"agree": 6, "disagree": 0}, "mean_difference": 0.182, "mean_absolute_difference_as_percent_of_the_mean_size": 8.5, "mean_absolute_difference_in_changes_between_members_as_percent_of_their_mean_size": 1.7}}}, {"quantity": "shift from the substrate's own line, of a surface atom that the species has changed, in eV", "methods_and_checks": ["Plane-wave PAW DFT in VASP 6.6.1, as the difference of total energies with and without a core hole, corrected on a surface for the hole's periodic images. Each functional takes the same structure, which r²SCAN+rVV10 in our DFT code relaxed, mostly from a learned potential's proposal. Each element's binding energies are tied to one measured line, so the functionals' agreement on their size shows little, and it's their changes between members that test them. The runs have a frozen core, and on our test molecules r²SCAN's 2p shifts of Al, Si, P and S were on average 6 to 7% larger than all-electron PySCF's, by up to 0.6 eV, and some metals' were off by as large a share or more. A small shift whose initial- and final-state parts nearly cancel can be off by a larger one. A member with unlike atoms of an element gives the sort that its note names. Unless the quantity names an element, that atom can be of another element from one member to the next, as the one that binds comes first. Outside metals each face has its own zero, its vacuum level, so a change of binding energy between faces includes that of their potentials, and spectra wouldn't show it as it stands. Members can differ in their site and coverage, and their own records have the known errors."], "members": [{"member": "H2S", "note": "3d5/2 of surface Mo bonded to O and 10 Mo, and to S of the species", "r²SCAN": 0.24, "RPBE": 0.19, "PBEsol": 0.18}, {"member": "MeSH", "note": "3d5/2 of surface Mo bonded to O and 10 Mo, and to S of the species; its sort is unchecked against measurements", "r²SCAN": 0.22, "RPBE": 0.17, "PBEsol": 0.16}, {"member": "EtSH", "note": "3d5/2 of surface Mo bonded to O and 10 Mo, and to S of the species; its sort is unchecked against measurements", "r²SCAN": 0.21, "RPBE": 0.17, "PBEsol": 0.16}, {"member": "BuSH", "note": "3d5/2 of surface Mo bonded to O and 10 Mo, and to S of the species; its sort is unchecked against measurements", "r²SCAN": 0.22, "RPBE": 0.18, "PBEsol": 0.17}, {"member": "HexSH", "note": "3d5/2 of surface Mo bonded to O and 10 Mo, and to S of the species; its sort is unchecked against measurements", "r²SCAN": 0.22, "RPBE": 0.17, "PBEsol": 0.16}], "agreement": {"margin": 0.1, "all methods": {"on_each_member's_sign": {"agree": 5, "disagree": 0}, "on_each_pair's_order": {"agree": 0, "disagree": 0, "too_close_to_tell": 10}}, "RPBE against r²SCAN": {"on_each_member's_sign": {"agree": 5, "disagree": 0}, "on_each_pair's_order": {"agree": 0, "disagree": 0, "too_close_to_tell": 10}, "mean_difference": -0.046, "mean_absolute_difference_as_percent_of_the_mean_size": 20.7, "mean_absolute_difference_in_changes_between_members_as_percent_of_their_mean_size": null}, "PBEsol against r²SCAN": {"on_each_member's_sign": {"agree": 5, "disagree": 0}, "on_each_pair's_order": {"agree": 0, "disagree": 0, "too_close_to_tell": 10}, "mean_difference": -0.056, "mean_absolute_difference_as_percent_of_the_mean_size": 25.2, "mean_absolute_difference_in_changes_between_members_as_percent_of_their_mean_size": null}}}, {"quantity": "C 1s binding energy from the Fermi level, in eV", "methods_and_checks": ["Plane-wave PAW DFT in VASP 6.6.1, as the difference of total energies with and without a core hole, corrected on a surface for the hole's periodic images. Each functional takes the same structure, which r²SCAN+rVV10 in our DFT code relaxed, mostly from a learned potential's proposal. Each element's binding energies are tied to one measured line, so the functionals' agreement on their size shows little, and it's their changes between members that test them. The runs have a frozen core, and on our test molecules r²SCAN's 2p shifts of Al, Si, P and S were on average 6 to 7% larger than all-electron PySCF's, by up to 0.6 eV, and some metals' were off by as large a share or more. A small shift whose initial- and final-state parts nearly cancel can be off by a larger one. A member with unlike atoms of an element gives the sort that its note names. Unless the quantity names an element, that atom can be of another element from one member to the next, as the one that binds comes first. Outside metals each face has its own zero, its vacuum level, so a change of binding energy between faces includes that of their potentials, and spectra wouldn't show it as it stands. Members can differ in their site and coverage, and their own records have the known errors."], "members": [{"member": "MeSH", "note": "1s of C in CH3S, bonded to 3 H and S; its sort is unchecked against measurements", "r²SCAN": 284.55, "RPBE": 284.56, "PBEsol": 284.54}, {"member": "EtSH", "note": "1s of C in C2H5S, bonded to 2 H, C and S; its sort is unchecked against measurements", "r²SCAN": 284.63, "RPBE": 284.64, "PBEsol": 284.66}, {"member": "BuSH", "note": "1s of C in C4H9S, bonded to 2 H, C and S; its sort is unchecked against measurements", "r²SCAN": 284.63, "RPBE": 284.63, "PBEsol": 284.67}, {"member": "HexSH", "note": "1s of C in C6H13S, bonded to 2 H, C and S; its sort is unchecked against measurements", "r²SCAN": 284.56, "RPBE": 284.57, "PBEsol": 284.61}], "agreement": {"margin": 0.1, "all methods": {"on_each_member's_sign": {"agree": 4, "disagree": 0}, "on_each_pair's_order": {"agree": 0, "disagree": 0, "too_close_to_tell": 6}}, "RPBE against r²SCAN": {"on_each_member's_sign": {"agree": 4, "disagree": 0}, "on_each_pair's_order": {"agree": 0, "disagree": 0, "too_close_to_tell": 6}, "mean_difference": 0.0075, "mean_absolute_difference_as_percent_of_the_mean_size": 0.0, "mean_absolute_difference_in_changes_between_members_as_percent_of_their_mean_size": null}, "PBEsol against r²SCAN": {"on_each_member's_sign": {"agree": 4, "disagree": 0}, "on_each_pair's_order": {"agree": 0, "disagree": 0, "too_close_to_tell": 6}, "mean_difference": 0.0275, "mean_absolute_difference_as_percent_of_the_mean_size": 0.0, "mean_absolute_difference_in_changes_between_members_as_percent_of_their_mean_size": null}}}]}